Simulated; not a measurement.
{"formula": "FeAl", "space_group": "Cmmm", "property": "relaxed structure and formation energy", "method": {"name": "r²SCAN", "program": "dft", "known_error": "On magnetic metals in our tests, it missed measured formation enthalpies by 0.08 eV per atom and volumes by 2% on average. Its competing phases and elements may have used any of our builds. Put on one zero, their energies agreed within 0.13 meV per atom in nine of ten, but about one magnetic run in fifty ended in another state."}, "notes": ["A learned potential took the relaxation's first steps, and DFT finished it. No distortion of lower symmetry was looked for, except any that an order of spins or orbitals brings, so the crystal may be unstable against one.", "The hull is built from a list of measured and predicted phases of these elements, in the same method. Most of those were relaxed by a learned potential and then loosely by DFT, which in a few left the potential's cell as it was.", "In our tests the cohesive energies of 22 transition metals missed by 0.4 eV per atom on average, and a compound carries its elements' errors in proportion.", "The states at the Fermi level are averaged over about 0.1 eV.", "A label such as Fe1 counts that element's sites, in the structure's order.", "The formation energy is relative to ferromagnetic bcc Fe and fcc Al.", "r²SCAN puts the magnetic metals Cr, Fe and Co too low in energy beside many of their compounds, so one that has been made can seem unstable, most of all where that element is among its competing phases. In our tests, the formation energies of CoSb, Co₂P, Zr₂Co, HfCo₂, FeGe, FeSi and Cr₃Si lay about 0.1 to 0.2 eV per atom above measured ones, but those of Pt's alloys with Cr or Fe (CrPt₃, FePt, FePt₃ and Fe₃Pt) lay about as far below.", "r²SCAN can give a metal moments that are too large, or that the real one lacks, and can choose the wrong order."], "caution": "Some of these results are doubtful; see the notes after them.", "structure": {"cell": {"a": 3.849, "b": 11.851, "c": 3.356}, "sites": [["Fe", "2a", 0, 0, 0], ["Fe", "4j", 0, 0.1589, 0.5], ["Al", "2c", 0.5, 0, 0.5], ["Al", "4i", 0, 0.3274, 0]], "relaxed_in": "r²SCAN", "before_relaxation": {"source": "a calculated one from the Alexandria database", "space_group": "Cmmm", "cell": {"a": 4.011, "b": 12.636, "c": 2.928}, "sites": [["Fe", "2a", 0, 0, 0], ["Fe", "4j", 0, 0.155, 0.5], ["Al", "2c", 0.5, 0, 0.5], ["Al", "4i", 0, 0.3202, 0]]}}, "values": {"formation_energy_eV_per_atom": -0.228, "energy_above_hull_meV_per_atom": 16, "cohesive_energy_eV_per_atom": 4.36, "band_gap_eV": 0.0, "states_at_fermi_level_per_eV_per_atom": 0.32, "unenhanced_sommerfeld_coefficient_mJ_per_K2_per_mol_of_atoms": 0.74, "density_g_per_cm3": 5.39, "volume_Å3_per_atom": 12.76, "magnetic_order": "antiferromagnetic", "kind_of_order_is_decided_in_this_method": true, "net_moment_μB_per_formula_unit": 0.0, "dimensions_of_bonding": 3, "is_polar": false, "nearest_neighbours_Å": {"Fe–Fe": 2.52, "Fe–Al": 2.55}, "neighbours": {"Fe1": "4 Fe at 2.52 Å and 8 Al (4 at 2.55 and 4 at 2.81 Å) [cuboctahedron]", "Fe2": "4 Fe (2 at 2.52 and 2 at 2.89 Å) and 8 Al (4 at 2.56, 2 at 2.61 and 2 at 2.69 Å) [cuboctahedron]", "Al1": "8 Fe (4 at 2.55 and 4 at 2.69 Å) and 4 Al at 2.65 Å [cuboctahedron]", "Al2": "8 Fe (4 at 2.56, 2 at 2.61 and 2 at 2.81 Å) and 4 Al (2 at 2.65 and 2 at 2.66 Å) [cuboctahedron]"}, "lowest_mixture_of_other_formulas": [{"formula": "Fe3Al4", "space_group": "C2/m", "share_of_atoms": 0.7, "formation_energy_eV_per_atom": -0.251, "structure_is_by_analogy": true}, {"formula": "Fe2Al", "space_group": "P-3m1", "share_of_atoms": 0.3, "formation_energy_eV_per_atom": -0.227, "structure_is_from": "Alexandria"}], "energy_above_that_mixture_meV_per_atom": 16}, "measured": ["Measured on AlFe (Pm-3m): band gap 0 eV (metallic, no gap).", "Measured on FeAl (Pm-3m): density 5.56 g/cm³.", "Measured on FeAl (Pm-3m): formation enthalpy -50 kJ/mol (thermochemical measurement).", "Measured on FeAl (Pm-3m): formation enthalpy -50 kJ/mol, or -0.26 eV/atom (thermochemical measurement).", "Measured on FeAl (B2, Pm-3m): formation enthalpy -12.2 kcal/mol.", "Measured on AlFe (Pm-3m): volume 12.32 Å³/atom (diffraction)."], "notes_on_the_results": {"notes": ["The crystal's relaxation moved far from the starting structure.", "Another structure of this formula, one built by analogy with a form of FeGa, in space group R-3m, lies 5 meV per atom below the crystal, which counts as a tie, and its volume is about 3% larger.", "Another structure of this formula, one from the Materials Project in space group P4/mmm, lies 29 meV per atom above the crystal.", "In its magnetic order, a distortion strains the crystal by up to 0.9% and shifts atoms by up to 0.03 Å, which is averaged out in the structure that is given."]}, "run_times": {"relaxation_and_ground_state": ["The learned potential PET-OMat, first guess at the structure, which DFT may not use (6 atoms): 11 s on 4 vCPUs (AMD EPYC).", "r²SCAN single point, 18 runs: from 7 s (6 atoms, 120 k-points, spin-polarised) to 22 s (6 atoms, 560 k-points, spin-polarised, light settings) on 4 vCPUs (AMD EPYC), summing to 4.2 min.", "r²SCAN single point, 14 runs (spin-polarised): from 6 s (12 atoms, 288 k-points, light settings) to 14 s (12 atoms, 720 k-points) on 16 vCPUs (AMD EPYC), summing to 2.0 min.", "r²SCAN relaxation, 7 runs (spin-polarised): from 7 s (6 atoms, 480 k-points, 2 steps) to 15 s (6 atoms, 480 k-points, 12 steps) on 16 vCPUs (AMD EPYC), summing to 77 s.", "r²SCAN single point with band energies (12 atoms, 720 k-points, bands at 376 k-points, spin-polarised): 20 s on 16 vCPUs (AMD EPYC).", "Together these used 75 vCPU-minutes."]}}